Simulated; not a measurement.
{"formula": "AgIn(SO4)2", "space_group": "C2/m", "property": "point defect", "of": {"defect": "O vacancy", "site": ["O", "4i", 0.2747, 0, 0.1057]}, "method": {"name": "HSE06 supercell at one k-point, with the atoms held where r²SCAN left them after a search in PBEsol, and corrected for its size", "program": "VASP 6.6.1, with our DFT code for the band gap and the permittivities, and pydefect 0.10.1 for the correction", "known_error": "Seven anion vacancies' levels were 0.5 eV from measured ones on average."}, "notes": ["Only the nearest neighbours are listed, so longer bonds may be left out.", "The remaining notes are on the crystal's structure and ground state.", "r²SCAN puts Cu's and Ag's filled d levels too high, so such a compound's gap is typically 0.8 to 1.5 eV too narrow, and can close."], "caution": "Some of these results are doubtful; see the notes after them.", "values": {"host_band_gap_eV": 4.31, "stable_charges": [2, 0], "further_charges_may_be_stable": true, "transition_levels": [{"charges": "+2/0", "above_valence_band_eV": 0.66, "below_conduction_band_eV": 3.65}]}, "structure": {"cell": {"a": 8.226, "b": 5.336, "c": 7.407, "beta": 89.82}, "sites": [["Ag", "2a", 0, 0, 0], ["In", "2c", 0, 0, 0.5], ["S", "4i", 0.359, 0, 0.2761], ["O", "4i", 0.2519, 0, 0.4375], ["O", "4i", 0.2747, 0, 0.1057], ["O", "8j", 0.0336, 0.2733, 0.711]], "relaxed_in": "r²SCAN", "starting_structure": "a calculated one, made by putting other elements into a structure from the Materials Project or the Crystallography Open Database and relaxing it with the learned potential PET-OMat"}, "ground_state": {"method": "r²SCAN", "program": "our DFT code", "energy_above_hull_meV_per_atom": 4, "magnetic_order": "none"}, "notes_on_the_results": {"notes": ["Charges from +2 to 0 were calculated, in a supercell of 96 atoms whose images lie 11.1 Å apart. There, at one mean-value k-point, away from Γ, VASP relaxed about 13 defect structures with PBEsol, and then, with r²SCAN, the best at each charge that the defect held. A relaxation stops, often at its first step in the second functional, once it is predicted to gain under 4 meV more in the first or 8 meV in the second, and that gain is counted. One that runs out of steps may have up to 50 meV left. The size correction (after Kumagai and Oba) uses a static permittivity of 5.7 to 12.8 by axis. Of three sites it is on the one that is lowest at a charge of +2, by 0.68 and 0.79 eV in PBEsol. Its other charges were started only there, and on another site its levels may differ.", "VASP then ran HSE06 on three of the defect's structures and on the perfect cell, with the atoms held. Those are the states that were stable in r²SCAN or might become so, and the hybrid hasn't tested any other charge. The valence-band top is the perfect cell's highest level, moved by r²SCAN's step from its k-point to the true top, and the gap of 4.3 eV is HSE06's by our DFT code.", "As the Fermi level rises through the gap, the defect's charge goes from +2 to 0. (+2/0) lies 0.66 eV above the valence-band top and 3.65 eV below the conduction-band bottom. It takes more than one electron at once (negative U), and there the charge +1 lies 2.24 eV higher. No negative state was found to be stable in the gap.", "Counting from the valence-band top, the study from r²SCAN's energies, in the same gap, has (+2/0) at 0.54 eV.", "At a charge of +2, one O atom nearby moves 1.2 Å towards the site, and then has 2 S at 1.67 Å, while one other O atom moves 1.0 Å away from the site. At a charge of 0, its nearest S (at first 1.44 Å away) moves about 0.15 Å inwards.", "Where this defect's charge is +2, an atom has left its site, or a carrier lies some way off, so the defect has no clear centre. The size correction's point charge is then put at whichever of several places, among the defect's parts, makes the correction largest. One point charge describes so extended a defect only roughly, so that energy and its levels are less sure.", "At a charge of 0 at least one starting structure didn't settle, or rearranged the whole cell, and is left out. No run was made at a negative charge, since the search stops where PBEsol shows no level of the defect's own for more electrons, so such a state isn't ruled out.", "In the study in r²SCAN, the last hole at a charge of +2 is bound hardly more deeply, if at all, than one that traps itself in the perfect crystal, which gains 0.89 eV with its self-interaction avoided. So it may belong or pass to the host, and that charge may not be stable. HSE06 often makes so wide a gap too narrow, by a few tenths of an eV or, in the widest, by over 2 eV, so levels may lie further from one edge or both than is given, and one just inside the true gap may be missed.", "At +2 the search also started with the cation that has lost its O bonded to another anion nearby. The sites were compared without such starts, which only the reported one had. A lower form that none of the starts leads to isn't ruled out."]}, "run_times": {"this_property": ["Our DFT code, r²SCAN single point (12 atoms, 63 k-points): 12 s on 4 vCPUs (Intel Xeon).", "Our DFT code, HSE06 single point with band energies (12 atoms, 63 k-points, bands at 2 k-points): 64 s on 16 vCPUs (Intel Xeon).", "Our DFT code, r²SCAN single point with band energies (12 atoms, 147 k-points, bands at 4 k-points): 20 s on 4 vCPUs (Intel Xeon).", "Our DFT code, r²SCAN DFPT Γ-point phonons, permittivity and Born charges with their ground state (12 atoms, 63 k-points, further k-points of its own for the field's response): 27 s on 16 vCPUs (AMD EPYC).", "pydefect, finite-size charge corrections, 15 runs: 2 to 4 s each on 4 vCPUs, summing to 40 s.", "Its runs, timed or not, include those on the perfect crystal, and the semilocal search for the defect's structures."]}}